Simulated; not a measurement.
{"reaction": "GeH3(NMe2) → GeH2(NMe2) + H", "what": "Loss of H from (dimethylamino)germane as a radical, in the gas", "ligands": {"NMe2": "dimethylamido"}, "about": "Each species is calculated as one uncharged molecule in vacuum, in its lowest form found, whatever its form in a real solid, liquid or vapour. Molecules are chosen to fill series, and some have never been made.", "series": ["Loss of H from MH3(NMe2) as a radical, in the gas", "Loss of X from Ge(NMe2)X3 as a radical, in the gas", "Loss of H from GeH3Z as a radical, in the gas", "Loss of H from GeHₙ(NMe2)₄₋ₙ as a radical, in the gas"], "method": {"program": "The DFT code, in Gaussian basis sets, with all electrons and scalar relativity (X2C).", "structures": "Shapes, conformers and spins were searched with the learned potential OrbMol-v2. The lowest few of each spin were then relaxed in PBE0-D3(BJ), which also gave the harmonic vibrations. That used x2c-TZVPPall on C and H, and the energies' basis on other atoms.", "energies": "Single points on those structures, each with a search for lower electronic states, in x2c-TZVPPall (quadruple zeta from K on) with added diffuse functions, and with no counterpoise correction. Open shells are unrestricted, and so is a singlet where that lowers it. Each species has the spin that is lowest in ωB97M-V, which is the main method. ωB97M(2) is a double hybrid.", "CCSD(T)": "On restricted Hartree–Fock orbitals, in x2c-TZVPPall, plus MP2's change on going to x2c-QZVPPall with added diffuse functions. Hf to Hg instead have cc-pwCVTZ-PP and cc-pwCVQZ-PP, with core potentials. The valence is correlated, with any shells just under it, and the rest is frozen. It isn't extrapolated to a complete basis.", "thermal_terms": "An ideal gas at 1 bar, of rigid rotors with PBE0-D3(BJ)'s unscaled harmonic vibrations. The entropy of modes under about 100 cm⁻¹ is damped by Grimme's formula. Only one conformer counts, so entropies and free energies of floppy molecules are rough. All the methods share these terms, and the spin–orbit shift.", "charges_and_bond_orders": "Intrinsic charges and spin populations come from the DFT code's own form of intrinsic atomic orbitals, and bond orders are Wiberg–Mayer indices in similar orbitals.", "spin_orbit_coupling": "Only degenerate radicals' first-order lowering is counted, from their PBE0 orbitals, or for a free atom from the DFT code's built-in PBE atom."}, "check_against_measurements": "On 36 measured main-group bond enthalpies (nearly all to H, halogens or alkyls, and none of them to Ga or In), ωB97M-V is off by a mean of 10 kJ/mol (3.1%), and passes the marks that were set beforehand. Its changes between like molecules are 18% off, and 40 of the 40 clear ones have the right sign. The other methods' mean errors are PBE0-D3(BJ) 4.7% on 39, r²SCAN-D4 5.4% on 39, ωB97M(2) 3.3%, CCSD(T) 3.3% on 38. Cases that the two ωB97M functionals were probably fitted to don't count for those.", "check_of_the_search": "Of 139 random reactions that were searched again, with 2.5 times the effort and other random starts, 0 of 263 species and 2 of 32 saddles came out over 4 kJ/mol lower. The largest fall in a barrier was 41 kJ/mol (13%). The reaction enthalpies moved by a mean of 0.1 kJ/mol (0.04%). That leaves out 1 whose repeat hadn't ended.", "products_less_reactants": {"enthalpy_at_298_K_kJ_per_mol": {"ωB97M-V": 329.4, "PBE0-D3(BJ)": 315.6, "r²SCAN-D4": 313.7, "ωB97M(2)": 335.3, "CCSD(T)": 337.7}, "agreement": "The 5 values agree on its sign. They span 24 kJ/mol, or 7% of ωB97M-V's.", "its_parts_kJ_per_mol": {"ωB97M-V electronic energy": 347.6, "spin–orbit shift": 0.0, "PBE0-D3(BJ) zero-point energy": -23.9, "heating to 298 K": 5.7}, "PBE0-D3(BJ)_entropy_at_298_K_J_per_mol_K": 117, "ωB97M-V_Gibbs_energy_at_1_bar_kJ_per_mol": {"298 K": 294, "500 K": 270, "700 K": 244}, "D3(BJ)_dispersion's_part_of_PBE0's_value_kJ_per_mol": 1.3}, "the_broken_bond_in_PBE0-D3(BJ)": {"ligand": "H", "distances_Å": {"Ge–H": 1.542}, "bond_order": 0.91, "relaxed_force_constant_N_per_m": 250, "ligand's_intrinsic_charge_e": -0.13, "ligand's_Bader_charge_e": -0.37, "electronic_energy_to_part_the_unrelaxed_fragments_kJ_per_mol": 338, "their_relaxation_afterwards_kJ_per_mol": {"the rest": -5, "the ligand": 0}}, "ceilings_on_the_rate": {"method": "A rough ceiling, as no path was searched: the equilibrium constant, times the rate at which the two products would rejoin if every collision of hard spheres 5 Å across did so, and at most kT/h. A barrier to rejoining, a change of spin or the need to line up makes the real rate lower, perhaps by powers of ten. It's the forward rate alone, in the high-pressure limit, so a small molecule at a reactor's pressure can be far slower, and a surface far faster. The rates aren't checked against measurements, and an error of 10 kJ/mol changes one 8-fold at 300 °C. The methods share their entropies, whose error can be tenfold too, and isn't in the spread.", "200 °C": {"log10_of_the_rate_per_s": {"ωB97M-V": -19.6, "PBE0-D3(BJ)": -18.1, "r²SCAN-D4": -17.8, "ωB97M(2)": -20.2, "CCSD(T)": -20.5}, "spread_across_methods_in_powers_of_ten": 2.7, "in_ωB97M-V": {"set_by": "the products' parting", "ΔH_kJ_per_mol": 332, "log10_of_the_prefactor_of_exp(−ΔH/RT)_per_s": 17.1}}, "300 °C": {"log10_of_the_rate_per_s": {"ωB97M-V": -13.2, "PBE0-D3(BJ)": -12.0, "r²SCAN-D4": -11.8, "ωB97M(2)": -13.7, "CCSD(T)": -14.0}, "spread_across_methods_in_powers_of_ten": 2.2, "in_ωB97M-V": {"set_by": "the products' parting", "ΔH_kJ_per_mol": 333, "log10_of_the_prefactor_of_exp(−ΔH/RT)_per_s": 17.1}}, "400 °C": {"log10_of_the_rate_per_s": {"ωB97M-V": -8.7, "PBE0-D3(BJ)": -7.7, "r²SCAN-D4": -7.5, "ωB97M(2)": -9.2, "CCSD(T)": -9.4}, "spread_across_methods_in_powers_of_ten": 1.9, "in_ωB97M-V": {"set_by": "the products' parting", "ΔH_kJ_per_mol": 334, "log10_of_the_prefactor_of_exp(−ΔH/RT)_per_s": 17.2}}}, "species": [{"species": "GeH3(NMe2)", "name": "(dimethylamino)germane", "formula": "C2H9GeN", "spin": "singlet", "starts_relaxed": {"by the learned potential": 16, "by DFT, until clearly higher": 1}, "in_PBE0-D3(BJ)": {"bonds_to_the_centre": [{"ligand": "H", "count": 2, "distances_Å": {"Ge–H": 1.527}, "bond_order": 0.96, "relaxed_force_constant_N_per_m": 270, "ligand's_intrinsic_charge_e": -0.09}, {"ligand": "H", "count": 1, "distances_Å": {"Ge–H": 1.542}, "bond_order": 0.91, "relaxed_force_constant_N_per_m": 250, "ligand's_intrinsic_charge_e": -0.13}, {"ligand": "NMe2", "count": 1, "distances_Å": {"Ge–N": 1.836}, "bond_order": 0.88, "relaxed_force_constant_N_per_m": 323, "ligand's_intrinsic_charge_e": -0.32}], "angles_degrees": {"H–Ge–H": [109, 112], "H–Ge–N": [107, 112]}, "centre's_charge_e": {"intrinsic": 0.62, "Bader": 1.59}, "dipole_moment_D": 0.47, "highest_filled_level_eV": -6.27, "orbital_gap_eV": 6.01, "zero_point_energy_kJ_per_mol": 276.1, "entropy_at_298_K_J_per_mol_K": 336, "strongest_harmonic_infrared_bands_[cm⁻¹,km/mol]": [[620, 89], [842, 174], [2075, 158], [2163, 124], [2950, 188]], "atoms_Å": "Ge 0.000 0.000 0.000; H 1.148 0.108 1.001; H -0.156 1.274 -0.827; H 0.255 -1.192 -0.945; C -2.774 -0.161 0.218; N -1.544 -0.204 0.973; C -1.537 -1.268 1.949; H -3.621 -0.009 0.897; H -2.973 -1.084 -0.352; H -2.762 0.674 -0.485; H -0.610 -1.252 2.525; H -1.645 -2.272 1.506; H -2.366 -1.132 2.653"}}, {"species": "GeH2(NMe2)", "name": "(dimethylamido)dihydridogermanium", "formula": "C2H8GeN", "spin": "doublet", "⟨S²⟩_in_ωB97M-V": 0.755, "starts_relaxed": {"by the learned potential": 24, "by DFT, until clearly higher": 1}, "in_PBE0-D3(BJ)": {"bonds_to_the_centre": [{"ligand": "H", "count": 2, "distances_Å": {"Ge–H": 1.548}, "bond_order": 0.95, "relaxed_force_constant_N_per_m": 239, "ligand's_intrinsic_charge_e": -0.09}, {"ligand": "NMe2", "count": 1, "distances_Å": {"Ge–N": 1.838}, "bond_order": 1.07, "relaxed_force_constant_N_per_m": 315, "ligand's_intrinsic_charge_e": -0.18}], "angles_degrees": {"H–Ge–H": [110], "H–Ge–N": [104]}, "centre's_charge_e": {"intrinsic": 0.36, "Bader": 1.11}, "centre's_intrinsic_spin_population": 0.64, "dipole_moment_D": 1.41, "highest_filled_level_eV": -5.31, "orbital_gap_eV": 2.96, "zero_point_energy_kJ_per_mol": 252.2, "entropy_at_298_K_J_per_mol_K": 338, "strongest_harmonic_infrared_bands_[cm⁻¹,km/mol]": [[818, 90], [2005, 142], [2054, 207], [2985, 188], [3038, 73]], "atoms_Å": "Ge 0.000 0.000 0.000; H 0.002 0.664 1.398; H -0.798 0.871 -1.001; C 2.064 0.013 -1.961; N 1.742 0.162 -0.565; C 2.823 -0.195 0.316; H 2.341 -1.017 -2.223; H 2.913 0.657 -2.219; H 1.217 0.309 -2.581; H 2.530 -0.052 1.357; H 3.692 0.443 0.119; H 3.145 -1.238 0.189"}}, {"species": "H", "name": "hydrogen atom", "formula": "H", "smiles": "[H]", "spin": "doublet", "⟨S²⟩_in_ωB97M-V": 0.75}], "run_times": ["search over shapes, conformers and spins, with the learned potential OrbMol-v2, 2 runs (12 to 13 atoms): 36 to 56 s each on 4 vCPUs (AMD EPYC).", "PBE0-D3(BJ) relaxations and vibrations, in the DFT code, 3 runs (1 to 13 atoms): 4 to 170 s each on 4 vCPUs (AMD EPYC, Intel Xeon).", "single points in four functionals, with PBE0's charges and bond orders, in the DFT code, 3 runs (1 to 13 atoms): 7 to 97 s each on 4 vCPUs (AMD EPYC, Intel Xeon).", "CCSD(T) in a triple-zeta basis, and MP2 in a quadruple-zeta one, in the DFT code, 2 runs (12 to 13 atoms): 43 to 140 s each on 16 vCPUs (AMD EPYC).", "CCSD(T) in a triple-zeta basis, and MP2 in a quadruple-zeta one, in the DFT code (1 atoms): 2 s on 4 vCPUs (AMD EPYC).", "PBE0-D3(BJ) single points of the two unrelaxed fragments, in the DFT code (12 atoms): 9 s on 4 vCPUs (AMD EPYC)."]}